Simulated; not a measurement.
{"formula": "Mg2Ga2Te5", "space_group": "P-3m1", "property": "effective masses", "method": {"name": "r²SCAN+rVV10 without spin–orbit coupling or phonons, as the bare bands' conductivity masses, averaged over each edge's carriers at 300 K", "program": "The DFT code and BoltzTraP2 26.3.1", "known_error": "In our tests against HSE06 with spin–orbit coupling, r²SCAN's mean masses were 8% off for the electrons of 12 semiconductors and 13% off for the holes of nine, which were mostly too light."}, "notes": ["A carrier's mass is the harmonic mean over directions.", "The distance to the next band is the least at one k-point, among the states within 0.1 eV of the edge.", "Spin–orbit coupling on its heavy atoms can change the masses markedly.", "Values are capped at 50 mₑ. A heavier mass is only rough, and the interpolation's noise can make it far too light.", "Coordinates of k are in the reciprocal axes of the conventional cell.", "The remaining notes are on the crystal's structure and ground state.", "The ground state's two gaps alone don't show whether spin–orbit coupling has inverted the bands.", "With spin–orbit coupling a gap in r²SCAN+rVV10 is usually too narrow, unless the bands are inverted, so it needn't be nearer the real one than the gap without."], "caution": "The crystal's structure or ground state is in some doubt; see the notes after the results.", "values": {"electron_mass_mₑ": 0.13, "electron_masses_by_direction_mₑ": {"in the ab plane": 0.11, "along c": 0.19}, "electron_density_of_states_mass_mₑ": 0.12, "effective_density_of_conduction_states_at_300_K_per_cm3": 1.1e+18, "conduction_bottom_at": "Γ", "distance_to_the_next_conduction_band_eV": 0.53, "hole_mass_mₑ": 1.2, "hole_masses_by_direction_mₑ": {"in the ab plane": 0.82, "along c": "over 50"}, "hole_density_of_states_mass_mₑ": 4.5, "effective_density_of_valence_states_at_300_K_per_cm3": 2.4e+20, "valence_top_at": "near k = (0.08, 0, 0.23)", "distance_to_the_next_valence_band_eV": 0.0}, "structure": {"cell": {"a": 4.216, "c": 17.342}, "sites": [["Mg", "2d", "1/3", "2/3", 0.1], ["Ga", "2d", "1/3", "2/3", 0.6683], ["Te", "1a", 0, 0, 0], ["Te", "2d", "1/3", "2/3", 0.3998], ["Te", "2d", "1/3", "2/3", 0.814]], "relaxed_in": "r²SCAN+rVV10", "starting_structure": "a calculated one, made by putting other elements into a structure from the Materials Project or the Crystallography Open Database and relaxing it with the learned potential PET-OMat"}, "ground_state": {"method": "r²SCAN+rVV10", "program": "dft", "energy_above_hull_meV_per_atom": 26, "magnetic_order": "none"}, "notes_on_the_results": {"notes": ["The valence band comes within 0.02 eV of its top at Γ too.", "Holes, whose edge lies at a point near k = (0.08, 0, 0.23): 0.82 mₑ in the ab plane and 61 along c, with a harmonic mean of 1.23. Their band comes within 0.02 eV of that edge at Γ, where the gap counts as direct. Their density-of-states mass, with all bands and valleys, is 4.53 mₑ. At the edge's own wavevector, the next band lies 0.23 eV lower. Among the states within 0.1 eV of the edge, that vertical distance falls to zero.", "The remaining notes are on the crystal's structure and ground state.", "In r²SCAN+rVV10, a gap as narrow as this crystal's is often half the real one, or less."]}, "run_times": {"this_property": ["r²SCAN+rVV10 single point with band energies, 2 runs (9 atoms, 144 k-points): 10 s (bands at 1 k-point) and 14 s (bands at 27 k-points) on 4 vCPUs (AMD EPYC).", "r²SCAN+rVV10 single point with band energies, 5 runs (9 atoms, 144 k-points): from 11 s (bands at 135 k-points) to 22 s (bands at 320 k-points) on 16 vCPUs (AMD EPYC), summing to 90 s.", "BoltzTraP2, band interpolation and Boltzmann transport (9 atoms, 5 bands, 639 irreducible k-points): 20 s on 4 vCPUs (AMD EPYC).", "Together these used 27 vCPU-minutes."]}}